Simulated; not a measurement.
{"material": "amorphous Ge₃₈Si₂₅Te₂₉Se₈", "family": "selector and phase-change alloys", "design": {"base": "Ge", "second": "Te", "second_percent": 29, "third": "Si", "third_percent": 25, "fourth": "Se", "fourth_percent": 8}, "nominal_atomic_percent": {"Ge": 38.0, "Se": 8.0, "Si": 25.0, "Te": 29.0}, "method": "One cell of this glass, which learned potentials quenched from the melt and DFT then relaxed. One cell's values scatter about the glass's. The melts were cooled under a load, which was chosen to bring six trial glasses near their measured densities. So fast a quench leaves more disorder than a real glass has, and the composition may really crystallise or unmix. VASP then calculated the cells in r²SCAN+rVV10 at one k-point, without spin. A cell counts as relaxed if no force is over 0.15 eV/Å. A learned potential proposes how the ions follow a strain or a field, and directions in which it slides are pinned. That can leave one cell's modulus a fifth too high. The moduli are Voigt's averages, an upper bound. Neighbours are counted within 0.4 Å of the sum of their covalent radii but not across four-membered rings, and their means are over the atoms. The mean bond length averages each kind of bond's median. The formation energy is from the elements' crystals and molecules, whose runs had their own cutoff and k-meshes, with no correction. The electrons' responses are plain r²SCAN's. The spectrum is of independent electrons on a finer mesh, with the empty bands raised by HSE06's shift. Tauc's line is fitted where α is 100,000 to 400,000 per cm. The index is at 1550 nm, from that spectrum alone. The index leaves out the defects' absorption, below the Tauc gap or under 0.25 eV in r²SCAN. A nearly gapless cell's index can be a fifth from the others'.", "check_against_measurements": {"summary": "Against measurements on chalcogenide films and glasses, this method's mean error, and its root-mean-square error in a change, were: density 3% low and 4% (32 cases, and 1 with no value); Young's modulus 14% low and 20% (32 cases); index 7% high and 11% (18 cases); dielectric constant κ 4% high and 24% (8 cases, and 2 with no value); Tauc gap 22% low and 29% (27 cases). Over amorphous materials of all sorts, they were 1% high and 2% for 50 bond lengths, and 1% high and 13% for 53 coordination numbers. Between like materials the Tauc gap did no better than predicting no change. There were too few cases to judge dielectric constant κ. No formation energy or thermal conductivity was compared.", "properties": {"density": {"bar": "met", "least_change_taken_as_resolved": "10%"}, "Young's modulus": {"bar": "missed, with an error in a change of 20%, against a bar of 13% and 44% for predicting no change", "least_change_taken_as_resolved": "22%"}, "refractive index": {"bar": "missed, with an error in a change of 11%, against a bar of 3.5% and 22% for predicting no change", "least_change_taken_as_resolved": "13%"}, "mean bond length": {"bar": "missed, with an error in a change of 2.7% among films, against a bar of 2% and 22% for predicting no change", "least_change_taken_as_resolved": "4%"}, "mean coordination number": {"bar": "missed, with an error in a change of 13% (15% among films), against a bar of 10% and 69% for predicting no change", "least_change_taken_as_resolved": "17%"}}, "failed": {"Tauc gap, between like materials": "an error in a change of 29%, against a bar of 9% and 24% for predicting no change"}}, "atoms_in_the_cell": {"Ge": 38, "Se": 8, "Si": 25, "Te": 29}, "density_g_per_cm3": 4.604, "youngs_modulus_gpa": 39.516, "mean_coordination": 3.28, "mean_bond_length_angstrom": 2.521, "formation_energy_ev_per_atom": 0.073, "bulk_modulus_gpa": 25.04, "shear_modulus_gpa": 15.973, "failures": [], "structure_from_the_learned_potential": {"cubic_cell_side_angstrom": 14.115, "positions_angstrom": {"Ge": [[2.41, 13.323, 0.147], [4.506, 12.912, 8.442], [13.677, 8.401, 13.142], [9.31, 10.032, 9.389], [10.488, 6.665, 11.351], [7.473, 6.715, 8.646], [2.105, 2.415, 12.241], [6.514, 5.318, 10.459], [12.217, 3.188, 8.806], [13.773, 4.917, 9.804], [12.486, 10.473, 0.059], [1.716, 8.738, 11.78], [9.58, 10.792, 2.849], [5.051, 6.88, 11.675], [0.854, 11.106, 8.79], [2.815, 11.532, 7.207], [13.816, 7.003, 8.443], [9.841, 6.138, 9.058], [12.586, 0.813, 9.498], [4.853, 12.674, 3.038], [1.957, 4.27, 10.562], [6.587, 11.455, 0.834], [4.658, 10.155, 14.074], [7.694, 7.995, 0.709], [3.833, 10.213, 11.72], [10.16, 4.058, 3.037], [11.444, 7.516, 7.758], [3.422, 4.028, 8.638], [0.286, 0.876, 11.212], [12.55, 11.514, 8.52], [11.368, 12.828, 10.33], [5.702, 1.784, 5.986], [4.779, 2.02, 11.821], [1.416, 12.873, 10.514], [7.88, 1.238, 2.115], [9.136, 2.307, 10.992], [3.809, 12.507, 10.756], [1.28, 8.748, 9.379]], "Se": [[2.676, 6.328, 11.831], [9.453, 0.916, 6.768], [12.402, 7.799, 4.526], [6.147, 3.277, 13.465], [7.245, 3.381, 3.176], [0.908, 11.795, 12.66], [11.882, 2.537, 13.737], [0.222, 1.329, 2.399]], "Si": [[12.588, 7.224, 2.315], [6.822, 5.961, 6.386], [13.22, 13.855, 1.182], [13.613, 3.049, 1.048], [11.178, 0.779, 0.936], [9.081, 3.189, 7.012], [10.58, 4.211, 5.471], [4.044, 9.53, 6.738], [4.613, 6.232, 5.56], [3.229, 6.098, 7.441], [7.777, 4.048, 12.023], [13.505, 13.589, 12.99], [5.056, 8.81, 10.259], [6.794, 12.548, 7.799], [3.867, 0.671, 7.037], [7.401, 0.095, 6.183], [5.217, 2.596, 3.812], [5.744, 3.594, 9.03], [7.12, 9.02, 9.119], [9.918, 3.741, 9.113], [10.821, 6.537, 5.669], [10.933, 9.907, 7.579], [6.8, 3.688, 6.945], [11.531, 12.324, 12.725], [3.5, 8.159, 8.568]], "Te": [[0.705, 7.765, 1.353], [10.16, 11.141, 5.549], [9.107, 5.726, 13.396], [7.965, 10.054, 13.105], [7.549, 13.236, 3.872], [11.041, 9.223, 11.254], [9.538, 13.488, 13.824], [8.63, 12.553, 9.759], [6.638, 10.125, 6.79], [13.042, 11.692, 2.385], [2.872, 13.27, 5.182], [2.693, 11.014, 1.548], [3.874, 8.421, 4.49], [3.64, 4.576, 3.864], [1.932, 2.128, 7.667], [7.048, 9.737, 2.867], [4.893, 13.611, 12.867], [13.03, 13.733, 7.197], [12.793, 5.634, 12.124], [12.747, 3.158, 6.255], [6.81, 1.409, 9.87], [0.997, 6.295, 6.315], [10.738, 8.612, 1.147], [12.866, 4.687, 2.859], [4.322, 1.051, 2.029], [10.44, 1.36, 3.249], [8.464, 7.062, 4.783], [4.983, 7.474, 0.188], [1.427, 4.168, 0.033]]}}, "structure_relaxed_by_dft": {"cubic_cell_side_angstrom": 14.114, "positions_angstrom": {"Ge": [[2.507, 13.492, 0.11], [4.467, 12.861, 8.318], [13.712, 8.365, 13.3], [9.278, 10.075, 9.383], [10.455, 6.626, 11.3], [7.442, 6.737, 8.57], [2.108, 2.462, 12.285], [6.506, 5.332, 10.376], [12.214, 3.163, 8.799], [13.76, 4.898, 9.781], [12.616, 10.483, 0.113], [1.715, 8.739, 11.86], [9.406, 11.133, 3.016], [5.045, 6.868, 11.621], [0.815, 11.077, 8.858], [2.671, 11.509, 7.197], [13.791, 7.009, 8.472], [9.786, 6.109, 9.019], [12.598, 0.797, 9.572], [4.621, 12.497, 3.463], [1.939, 4.293, 10.581], [6.824, 11.493, 0.593], [4.795, 10.232, 13.992], [7.735, 7.952, 0.774], [3.832, 10.226, 11.68], [10.181, 4.048, 3.016], [11.42, 7.513, 7.741], [3.443, 4.03, 8.691], [0.337, 0.906, 11.242], [12.539, 11.484, 8.557], [11.516, 12.757, 10.456], [5.659, 1.714, 5.954], [4.669, 2.055, 11.692], [1.415, 12.863, 10.554], [7.922, 1.26, 2.04], [9.113, 2.281, 10.926], [3.807, 12.498, 10.662], [1.275, 8.727, 9.447]], "Se": [[2.679, 6.317, 11.891], [9.419, 0.886, 6.726], [12.362, 7.849, 4.538], [6.063, 3.304, 13.338], [7.231, 3.425, 3.102], [1.019, 11.832, 12.757], [11.913, 2.527, 13.836], [0.253, 1.376, 2.554]], "Si": [[12.645, 7.26, 2.33], [6.821, 5.951, 6.302], [13.327, 13.87, 1.293], [13.636, 3.065, 1.148], [11.255, 0.72, 1.001], [9.065, 3.159, 6.953], [10.576, 4.204, 5.444], [3.924, 9.522, 6.673], [4.597, 6.21, 5.525], [3.252, 6.075, 7.442], [7.745, 4.021, 11.922], [13.644, 13.664, 13.109], [5.053, 8.811, 10.22], [6.775, 12.457, 7.848], [3.747, 0.644, 6.995], [7.351, 0.001, 6.207], [5.244, 2.574, 3.791], [5.763, 3.569, 8.956], [7.076, 9.055, 9.016], [9.889, 3.724, 9.062], [10.789, 6.538, 5.636], [10.88, 9.897, 7.593], [6.792, 3.668, 6.854], [11.723, 12.348, 12.828], [3.472, 8.139, 8.548]], "Te": [[0.793, 7.929, 1.544], [10.005, 11.329, 5.719], [9.057, 5.695, 13.343], [8.012, 9.822, 12.959], [7.547, 13.275, 3.795], [11.11, 9.151, 11.114], [9.638, 13.495, 13.769], [8.961, 12.636, 9.747], [6.499, 10.136, 6.67], [13.212, 11.694, 2.468], [2.442, 13.304, 5.263], [2.874, 11.186, 1.54], [3.766, 8.36, 4.439], [3.61, 4.516, 3.861], [1.888, 2.132, 7.8], [6.993, 9.851, 2.797], [4.934, 13.636, 12.741], [12.965, 13.732, 7.245], [12.677, 5.471, 12.079], [12.719, 3.104, 6.224], [6.792, 1.372, 9.749], [0.987, 6.217, 6.368], [10.836, 8.503, 1.021], [12.893, 4.722, 2.938], [4.414, 0.842, 2.153], [10.47, 1.353, 3.295], [8.441, 7.136, 4.736], [4.978, 7.517, 0.133], [1.378, 4.232, 0.072]]}}, "run_times": ["melt and quench on a learned NEP in LAMMPS, and an anneal on PET-MAD-S 1.6, 6 runs (100 atoms): 1,102 to 1,554 s each on 4 vCPUs (AMD EPYC).", "r²SCAN+rVV10 relaxation in VASP, 6 runs (100 atoms): 507 to 854 s each on 16 vCPUs (AMD EPYC, Intel Xeon).", "r²SCAN response to a field in VASP, with no result, 2 runs: 57 to 80 s each on 16 vCPUs (AMD EPYC).", "r²SCAN+rVV10 elastic constants in VASP, 6 runs (100 atoms): 737 to 1,215 s each on 16 vCPUs (AMD EPYC, Intel Xeon).", "HSE06 levels in VASP, 4 runs (100 atoms): 126 to 149 s each on 16 vCPUs (AMD EPYC).", "r²SCAN optical spectrum in VASP, 4 runs (100 atoms): 361 to 789 s each on 16 vCPUs (AMD EPYC, Intel Xeon).", "r²SCAN response to a field in VASP, 2 runs (100 atoms): 1,627 to 1,932 s each on 16 vCPUs (AMD EPYC, Intel Xeon).", "r²SCAN+rVV10 force constants in VASP, 2 runs (100 atoms): 588 to 713 s each on 16 vCPUs (AMD EPYC, Intel Xeon)."]}